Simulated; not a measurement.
{"formula": "Pb2OF2", "space_group": "P4_2/nmc", "property": "spin–orbit splittings at the band edges", "method": {"name": "r²SCAN with spin–orbit coupling", "program": "dft", "known_error": "In our tests on 11 semiconductors with no atom heavier than tellurium, r²SCAN's split-off energies were typically 5% under the measured ones (in Carrier and Wei, arXiv:cond-mat/0403409), while its gaps are usually too narrow, and its spin splittings have had only one test against measurement (Sakano et al., arXiv:1205.3005)."}, "notes": ["The bands, and so the gap, were made self-consistent with spin–orbit coupling, with no atom moved.", "The crystal has an inversion, which with time reversal keeps every level twofold, so no band's spins are split.", "The remaining notes are on the crystal's structure and ground state.", "The gap in r²SCAN is typically 20 to 30% too narrow, by our tests.", "With spin–orbit coupling a gap in r²SCAN is usually too narrow, so it needn't be nearer the real one than the gap without."], "caution": "The crystal's structure or ground state is in some doubt; see the notes after the results.", "values": {"r²SCAN_gap_without_the_coupling_eV": 3.3, "r²SCAN_gap_with_the_coupling_eV": 3.15, "valence_top_at": "M", "conduction_bottom_at": "Γ", "valence_spin_splitting_meV": 0, "valence_spin_splitting_coefficient_α_eV_Å": 0, "conduction_spin_splitting_meV": 0, "conduction_spin_splitting_coefficient_α_eV_Å": 0}, "structure": {"origin_choice": 2, "cell": {"a": 8.199, "c": 5.726}, "sites": [["Pb", "8g", 0.25, 0.0263, 0.0575], ["O", "4d", 0.25, 0.25, 0.3362], ["F", "8f", 0.5387, 0.4613, 0.25]], "relaxed_in": "r²SCAN", "starting_structure": "a measured one from the Crystallography Open Database"}, "ground_state": {"method": "r²SCAN", "program": "dft", "energy_above_hull_meV_per_atom": 0, "magnetic_order": "none"}, "notes_on_the_results": {"notes": ["Without the coupling, neither edge is a threefold level that lies clear of the other bands, so no split-off energy is given.", "The remaining notes are on the crystal's structure and ground state.", "Learned potentials relaxed some other structures of this formula and put them higher, and DFT didn't calculate them, so one may still be lower."]}, "run_times": {"this_property": ["r²SCAN+SOC single point with band energies (20 atoms, 24 k-points, with a search for the band edges over many further k-points): 18 s on 16 vCPUs (AMD EPYC)."]}}